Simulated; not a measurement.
{"property": "formation energy and charge levels of a defect in a 2D semiconductor or insulator", "host": "monolayer WSe₂ (2H)", "formula": "WSe2", "defect": "vanadium (V) on a site of Se", "symbol": "V_Se", "series": ["Atoms on a site of Se, in monolayer WSe₂, with what is put in changing", "Monolayers with V on the site of an anion, with the host changing"], "method": "Plane-wave PAW DFT in our DFT code, on a free-standing monolayer that repeats only in its plane, with no symmetry and no vibrations. r²SCAN+rVV10 made 95 rough relaxations in a cell of 48 sites at one k-point, from different sites, remade bonds, random moves and net spins, and from the lowest neutral shapes among 120 relaxations in the learned potential PET-MAD and in another. r²SCAN+rVV10 relaxed the lowest few at each charge in the main cell of 108 sites at Γ, and HSE06, which has no dispersion here, relaxed the lowest few of those, and each charge's shape at the next. r²SCAN+rVV10 also tried HSE06's lowest. rev-vdW-DF2 relaxed only r²SCAN+rVV10's lowest, or failing that HSE06's. Each of these three functionals has its own lattice, which is held. Forces were brought under 0.025 eV/Å. The charges from −2 to +2 were tried. The screened hybrid is a single point on HSE06's structure. It is r²SCAN with a share of exact exchange that follows the sheet's calculated screening, from 6% at short range to 100% at long range. Spin–orbit coupling is only in the values that name it, which are single points with any moment along the normal. Each listed charge's lowest state in the main cell was tested by our DFT code's search for lower electronic states. A charged cell is corrected to a lone defect by our own form of the dielectric-slab correction (after Komsa and others, Phys. Rev. X 4, 031044), with r²SCAN+rVV10's static polarisabilities and the far atoms' potentials.", "lab_check_and_known_error": "This kind missed its lab check for levels, sites and ionisation energies, and passed it for the type of doping. The levels were measured by tunnelling in Mo and W dichalcogenides on substrates, while these sheets are free, and are themselves uncertain by 0.1 to 0.35 eV. With spin–orbit shifts added, HSE06's one-electron levels missed 21 measured depths by 0.30 eV on average (14% of the gap, against a mark of 10%), mostly by being shallower, and ordered 87% of clearly different pairs rightly. Its charge transition levels missed 12 by 0.29 eV (15%), the screened hybrid's by 0.27 (14%), and both ordered only 55% rightly. HSE06 had the measured type of doping in 24 of 26 cases, and the site, shape or spin in 10 of 14, some of them measured on thicker crystals, and two hosts' ionisation energies missed by 3% on average. Before doubtful measurements were set aside those were 25 of 29, 10 of 15 and, for three hosts, 6%. No formation energy was checked against a measurement. In r²SCAN+rVV10, and mostly in Mo and W dichalcogenides, a cell about twice as large moved formation energies and levels by 0.02 eV on average (under 1% of the mean energy or gap), though a shallow carrier's can move by 0.2. In that functional VASP repeated 49 formation energies to 0.02 eV on average (0.7% of their mean size), and 99 levels to under 0.01 eV (0.3% of the gap). In 59 cases from across this kind, a search with three times the starts found an HSE06 state that was over 0.1 eV lower (4% of a typical gap) at 10 of 195 charges, by up to 0.85 eV, though at none in a Mo or W dichalcogenide.", "definitions": "A defect counts as named while its guests stay near their sites and no other atom leaves its own by most of a bond. Other defects of the same atoms, such as swaps, weren't searched in full. Charge transition levels are thermodynamic, between the lowest shapes and spins found at each charge, and include the weakly screened energy of charging a sheet in vacuum. Of the band gaps, only the screened hybrid's and G₀W₀'s have that energy too, so a level just beyond another method's edge (a negative depth) can be inside a free sheet's gap. The screened hybrid's depths can be a few tenths of an eV too large, as its gap is mostly wider than G₀W₀'s and lacks spin–orbit coupling. A substrate or a dielectric would narrow the gap, and make donors and acceptors shallower. A carrier spreads over the cell if its mean weight on the outer half of the atoms is over 60% of that on all. A charge that is only such a carrier isn't counted, and a method that doesn't hold a charge has no value for its levels. A defect that is positive at mid-gap acts as a donor, and one that is negative as an acceptor, while a neutral one may still be a deep trap. There two charges are given where a level lies within 0.1 eV, and a neutral defect's spread carrier counts as given up. The screening length is 2π times the in-plane polarisability. One-electron levels are Kohn–Sham eigenvalues above that method's valence band, aligned by the far atoms with no charge correction. They're among the ten bands on either side of the last filled one, less those that spread over the cell. Without spin or spin–orbit coupling each holds two electrons. HSE06's solid reservoirs have r²SCAN+rVV10's cells, which are scaled to its own minimum unless they hold layers, chains or molecules. In a limit that is rich in one of the host's elements, the monolayer sets the other's, and no further compound is considered. A method in which the monolayer is unstable against its elements has no such limits. Heights count from the bent sheet, and nearest atoms are in Å from the defect's middle, with z along the normal. Moments are Hirshfeld's. A small v is a vacancy.", "notes": ["HSE06 suits metals poorly, so its formation energies that rest on metallic vanadium are less sure, though the levels don't rest on that. In HSE06, r²SCAN+rVV10 and rev-vdW-DF2 that metal has a cohesion of about 3.5, 4.9 and 5.6 eV an atom.", "V_Se(+1) has opposed moments in HSE06, which favours them, so it may be a broken-symmetry stand-in for the true spin state. Its largest moment is 2.3 μB there, and 2.0 in r²SCAN+rVV10.", "V_Se(0) has opposed moments in HSE06, which favours them, so it may be a broken-symmetry stand-in for the true spin state. Its largest moment is 1.9 μB there, and 1.5 in r²SCAN+rVV10.", "V_Se(-1) has opposed moments in HSE06, which favours them, so it may be a broken-symmetry stand-in for the true spin state. Its largest moment is 2.6 μB there, and 2.3 in r²SCAN+rVV10.", "At the charge +2, HSE06 didn't hold a further hole at the defect.", "At the charge -2, HSE06 didn't hold a further electron at the defect."], "host_values": {"lattice_constants_Å": {"HSE06": [3.287], "r²SCAN+rVV10": [3.299], "rev-vdW-DF2": [3.304]}, "bonds_in_HSE06_Å": {"W–Se": [2.52]}, "band_gap_eV": {"HSE06": 2.08, "screened hybrid": 2.58, "r²SCAN+rVV10": 1.7, "rev-vdW-DF2": 1.6, "r²SCAN+rVV10 with spin–orbit coupling": 1.41, "G₀W₀ from r²SCAN, on HSE06's structure": 2.35}, "valence_band_from_the_vacuum_eV": {"HSE06": -5.47, "screened hybrid": -5.77, "r²SCAN+rVV10": -5.34, "rev-vdW-DF2": -5.31, "r²SCAN+rVV10 with spin–orbit coupling": -5.09}, "static_screening_length_in_r²SCAN+rVV10_Å": 44.1, "formation_energy_eV_per_formula_unit": {"HSE06": -1.94, "r²SCAN+rVV10": -1.62, "rev-vdW-DF2": -1.48}}, "formation_energy_when_neutral_eV": {"from non-magnetic bcc V and solid Se (P3_121)": {"HSE06": 3.28, "r²SCAN+rVV10": 3.91, "rev-vdW-DF2": 4.06}, "on the two limits": "They are lower bounds, since a guest's own compounds with the host's elements may form first, which can raise them by several eV.", "W-rich, with V from non-magnetic bcc V": {"HSE06": 2.31, "r²SCAN+rVV10": 3.1, "rev-vdW-DF2": 3.32}, "Se-rich, with V from non-magnetic bcc V": {"HSE06": 3.28, "r²SCAN+rVV10": 3.91, "rev-vdW-DF2": 4.06}}, "charge_with_the_Fermi_level_at_mid_gap": {"HSE06": "0", "screened hybrid": "0", "r²SCAN+rVV10": "0", "rev-vdW-DF2": "0"}, "charges_stable_within_the_gap": {"HSE06": [1, 0, -1], "screened hybrid": [1, 0, -1]}, "charge_transition_levels": [{"transition": "(+1/0)", "from_the_vacuum_eV": {"HSE06": -5.13, "screened hybrid": -5.19, "r²SCAN+rVV10": -5.22, "rev-vdW-DF2": -5.33, "r²SCAN+rVV10 with spin–orbit coupling": -5.19}, "above_the_valence_band_eV": {"HSE06": 0.34, "screened hybrid": 0.58, "r²SCAN+rVV10": 0.12, "rev-vdW-DF2": -0.02, "r²SCAN+rVV10 with spin–orbit coupling": -0.1}, "below_the_conduction_band_eV": {"HSE06": 1.73, "screened hybrid": 2.0, "r²SCAN+rVV10": 1.58, "rev-vdW-DF2": 1.62, "r²SCAN+rVV10 with spin–orbit coupling": 1.51}}, {"transition": "(0/-1)", "from_the_vacuum_eV": {"HSE06": -3.91, "screened hybrid": -3.87, "r²SCAN+rVV10": -3.86, "rev-vdW-DF2": -3.83, "r²SCAN+rVV10 with spin–orbit coupling": -3.84}, "above_the_valence_band_eV": {"HSE06": 1.57, "screened hybrid": 1.9, "r²SCAN+rVV10": 1.49, "rev-vdW-DF2": 1.49, "r²SCAN+rVV10 with spin–orbit coupling": 1.25}, "below_the_conduction_band_eV": {"HSE06": 0.51, "screened hybrid": 0.68, "r²SCAN+rVV10": 0.21, "rev-vdW-DF2": 0.11, "r²SCAN+rVV10 with spin–orbit coupling": 0.17}}], "agreement_of_the_methods": "HSE06, r²SCAN+rVV10 and rev-vdW-DF2 agree on the sign of the formation energy from the elements, and span 0.78 eV, or 19% of the largest. HSE06, screened hybrid, r²SCAN+rVV10 and rev-vdW-DF2 agree on its charge at mid-gap. From the vacuum, the 4 functionals' (+1/0) levels span 0.20 eV, or 10% of HSE06's gap. From the vacuum, the 4 functionals' (0/-1) levels span 0.08 eV, or 4% of HSE06's gap.", "states": [{"charge": 1, "method": "HSE06", "net_spin_μB": 2, "structure": "One V lies 0.30 Å outwards and 0.59 Å sideways from a site of Se, with 4 W at 2.63 (×2), 3.06 and 3.73 Å and 3 Se at 2.69 (×2) and 3.26 Å.", "largest_moments_μB": ["V 2.27", "W -0.31", "W -0.29", "W 0.13", "W 0.09"], "Bader_charges_e": ["V +0.95"], "one_electron_levels_in_the_gap_eV": {"HSE06": ["1.59: up, empty, 39% on V, 37% on W, 24% on Se", "1.64: up, empty, 45% on W, 33% on V, 23% on Se", "1.79 (×2): up, empty, 43% on W, 36% on V, 20% on Se", "1.08: down, empty, 57% on W, 26% on Se, 17% on V", "2.06: down, empty, 47% on W, 36% on Se, 17% on V"], "r²SCAN+rVV10 with spin–orbit coupling": ["0.40: empty", "0.77: empty", "0.80: empty", "1.12: empty", "1.22 (×2): empty"]}, "charge_correction_eV": 0.8, "nearest_atoms": ["V 0.00 0.00 1.88", "W -2.03 1.16 -0.10", "W -0.56 -1.57 -0.18", "W 1.07 1.24 -0.18", "Se 2.66 0.28 1.62", "Se 1.07 -2.46 1.62", "Se -2.09 3.04 1.60", "Se -3.69 0.26 1.60", "Se 1.07 3.07 1.58", "Se -2.14 -2.49 1.58", "Se -0.50 0.28 -1.88", "W 2.75 -1.60 -0.07"], "next_states_found": [{"higher_by_eV": {"HSE06": 0.13}, "net_spin_μB": 4, "structure": "One V lies 0.48 Å outwards and 0.31 Å sideways from a site of Se, with 3 W at 2.75, 2.83 and 3.00 Å and 3 Se at 2.89, 3.01 and 3.19 Å."}, {"higher_by_eV": {"HSE06": 0.35}, "net_spin_μB": 0, "structure": "One V lies on a site of Se, with 3 W at 2.51 Å and 6 Se at 3.17 (×2) and 3.19 (×4) Å."}]}, {"charge": 0, "method": "HSE06", "net_spin_μB": 1, "structure": "One V lies 0.19 Å outwards and 0.20 Å sideways from a site of Se, with 3 W at 2.62 (×2) and 2.75 Å and 4 Se at 3.00 (×2) and 3.21 (×2) Å.", "largest_moments_μB": ["V 1.95", "W -0.34", "W -0.34", "W -0.34", "W 0.07"], "Bader_charges_e": ["V +0.89"], "one_electron_levels_in_the_gap_eV": {"HSE06": ["1.96: up, empty, 51% on W, 26% on Se, 23% on V", "2.00: up, empty, 44% on W, 30% on Se, 25% on V", "0.12: down, filled, 63% on W, 27% on Se, 11% on V", "0.24: down, filled, 59% on W, 27% on Se, 15% on V"], "r²SCAN+rVV10 with spin–orbit coupling": ["0.10: filled", "1.17 (×2): empty"]}, "nearest_atoms": ["V 0.00 0.00 1.75", "W -1.74 1.00 -0.13", "W -0.17 -1.75 -0.19", "W 1.43 1.02 -0.19", "Se 2.99 0.08 1.58", "Se 1.42 -2.64 1.59", "Se -3.35 0.08 1.60", "Se -1.75 2.86 1.59", "Se 1.41 2.86 1.56", "Se -1.78 -2.67 1.56", "Se -0.17 0.09 -1.89"], "next_states_found": [{"higher_by_eV": {"HSE06": 0.15}, "net_spin_μB": 3, "structure": "One V lies 0.32 Å outwards and 0.29 Å sideways from a site of Se, with 3 W at 2.64, 2.81 and 2.84 Å and 4 Se at 2.94, 2.99 and 3.21 (×2) Å. Its moments are opposed (a broken-symmetry state), so this isn't a true gap between multiplets."}, {"higher_by_eV": {"HSE06": 0.41}, "net_spin_μB": 5, "structure": "One V lies 0.45 Å outwards from a site of Se, with 3 W at 2.85 Å and 6 Se at 3.23 Å."}]}, {"charge": -1, "method": "HSE06", "net_spin_μB": 2, "structure": "One V lies 0.20 Å outwards and 0.06 Å sideways from a site of Se, with 3 W at 2.63 and 2.71 (×2) Å and 6 Se at 3.14 (×2), 3.21 (×2) and 3.25 (×2) Å.", "largest_moments_μB": ["V 2.62", "W -0.35", "W -0.26", "W -0.25", "W 0.09", "W 0.08", "W 0.05"], "Bader_charges_e": ["V +0.83"], "one_electron_levels_in_the_gap_eV": {"HSE06": ["0.17: up, filled, 66% on W, 26% on Se, 8% on V", "0.31: up, filled, 56% on V, 27% on W, 17% on Se", "0.43: up, filled, 47% on W, 34% on V, 19% on Se", "0.59: down, filled, 59% on W, 26% on Se, 15% on V", "0.66: down, filled, 60% on W, 26% on Se, 15% on V"], "r²SCAN+rVV10 with spin–orbit coupling": ["0.15: filled", "0.39 (×2): filled", "0.56: filled", "0.68: filled"]}, "charge_correction_eV": 0.71, "nearest_atoms": ["V 0.00 0.00 1.77", "W 1.56 0.90 -0.15", "W -0.03 -1.92 -0.14", "W -1.68 0.93 -0.14", "Se 1.52 2.74 1.59", "Se 3.13 -0.05 1.59", "Se -1.65 -2.79 1.59", "Se -3.25 -0.02 1.59", "Se -1.66 2.75 1.60", "Se 1.56 -2.81 1.60", "Se -0.06 -0.03 -1.81"], "next_states_found": [{"higher_by_eV": {"HSE06": 0.43}, "net_spin_μB": 4, "structure": "One V lies 0.34 Å outwards and 0.15 Å sideways from a site of Se, with 3 W at 2.75 and 2.81 (×2) Å and 4 Se at 3.10 (×2) and 3.19 (×2) Å."}]}], "lowest_neutral_shapes_of_the_search": [{"method": "r²SCAN+rVV10, roughly, in the small cell", "above_the_lowest_eV": 0.0, "net_spin_μB": 1, "structure": "One V lies 0.13 Å outwards and 0.12 Å sideways from a site of Se, with 3 W at 2.58 (×2) and 2.65 Å and 4 Se at 3.08 (×2) and 3.21 (×2) Å."}, {"method": "r²SCAN+rVV10, roughly, in the small cell", "above_the_lowest_eV": 0.3, "net_spin_μB": 3, "structure": "One V lies 0.26 Å outwards and 0.35 Å sideways from a site of Se, with 3 W at 2.58, 2.70 and 2.88 Å and 3 Se at 2.88, 3.02 and 3.08 Å."}, {"method": "r²SCAN+rVV10, roughly, in the small cell", "above_the_lowest_eV": 0.65, "net_spin_μB": 5, "structure": "One V lies 0.44 Å outwards from a site of Se, with 3 W at 2.83 Å and 6 Se at 3.23 Å."}], "run_times": ["r²SCAN+rVV10 single point in our DFT code (48 atoms): 18 s on 4 vCPUs (AMD EPYC).", "r²SCAN+rVV10 rough relaxations of the search, up to eight in turn, in our DFT code, 22 runs (48 atoms): 75 to 4,698 s each on 4 vCPUs (AMD EPYC, Intel Xeon).", "relaxations with a learned potential, and not DFT (48 atoms): 14 s on one shared H100.", "relaxations with the learned potential PET-MAD, and not DFT (48 atoms): 148 s on 16 vCPUs (AMD EPYC).", "r²SCAN+rVV10 single point in our DFT code, 5 runs (108 atoms): 36 to 301 s each on 16 vCPUs (AMD EPYC, AMD EPYC 9755, Intel Xeon).", "r²SCAN+rVV10 relaxation in our DFT code, 12 runs (108 atoms): 66 to 1,246 s each on 16 vCPUs (AMD EPYC, AMD EPYC 9755, Intel Xeon).", "HSE06 single point in our DFT code (108 atoms): 14 s on one H200.", "HSE06 relaxation in our DFT code, 14 runs (108 atoms): 19 to 50 s each on one H100.", "HSE06 search for a lower electronic state in our DFT code, 3 runs (108 atoms): 60 to 94 s each on one H100.", "r²SCAN+rVV10 search for a lower electronic state in our DFT code, 4 runs (108 atoms): 357 to 915 s each on 16 vCPUs (AMD EPYC, AMD EPYC 9755, Intel Xeon).", "screened hybrid single point in our DFT code (108 atoms): 24 s on one H100.", "screened hybrid single point with a search for a lower electronic state in our DFT code, 3 runs (108 atoms): 106 to 174 s each on one H100.", "rev-vdW-DF2 single point in our DFT code (108 atoms): 27 s on 16 vCPUs (AMD EPYC).", "rev-vdW-DF2 relaxation with a search for a lower electronic state in our DFT code, 3 runs (108 atoms): 224 to 1,144 s each on 16 vCPUs (AMD EPYC, Intel Xeon).", "r²SCAN+rVV10 spin–orbit single point in our DFT code (108 atoms): 14 s on one H100.", "r²SCAN+rVV10 spin–orbit single point with a search for a lower electronic state in our DFT code, 3 runs (108 atoms): 57 to 76 s each on one H100."]}